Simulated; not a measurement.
{"formula": "Mg2Pd3", "space_group": "P4/mmm", "property": "plasma frequency and Fermi velocity", "method": {"name": "r²SCAN", "program": "The DFT code and BoltzTraP2 26.3.1", "known_error": "In our tests on 28 metals, its plasma frequencies missed the measured ones by 13% in the median and were mostly too high, most of all in the magnets Fe and FeSn, at 1.7 and 2.6 times the measured."}, "notes": ["BoltzTraP2 interpolated the bands from 5655 irreducible k-points. The sums over the Fermi surface are at 300 K, without spin–orbit coupling. The plasma frequency is Drude's, unscreened. All electrons are taken to have one mean free path λ, which isn't calculated. Correlations that make electrons heavier are left out."], "values": {"plasma_frequency_eV": 5.5, "rms_fermi_velocity_1e5_m_per_s": 7.28, "resistivity_times_mean_free_path_1e-16_ohm_m2": 12.8, "lowest_plasma_frequency_eV": 4.47, "highest_plasma_frequency_eV": 5.95, "resistivity_times_mean_free_path_along_best_axis_1e-16_ohm_m2": 11.0, "resistivity_times_mean_free_path_along_worst_axis_1e-16_ohm_m2": 19.0}, "structure": {"cell": {"a": 3.187, "c": 15.287}, "sites": [["Mg", "2g", 0, 0, 0.1935], ["Mg", "2g", 0, 0, 0.3989], ["Pd", "1a", 0, 0, 0], ["Pd", "1d", 0.5, 0.5, 0.5], ["Pd", "2h", 0.5, 0.5, 0.1026], ["Pd", "2h", 0.5, 0.5, 0.2988]], "relaxed_in": "r²SCAN", "starting_structure": "a calculated one from the Alexandria database"}, "ground_state": {"method": "r²SCAN", "program": "dft", "energy_above_hull_meV_per_atom": 57, "magnetic_order": "none"}, "notes_on_the_results": {"notes": ["The plasma frequency is 5.95 eV in the ab plane and 4.47 along c, with a root mean square of 5.50. On their own k-mesh, these sums have 0.34 states per eV and atom at the Fermi level.", "The resistivity times λ is 11.0 × 10⁻¹⁶ Ω m² in the ab plane and 19.0 along c, with a harmonic mean of 12.8.", "The remaining notes are on the crystal's structure and ground state.", "The crystal lies 57 meV per atom above another structure of this formula, one built by analogy with a form of Mg₄PdAu₅, in space group C2/m."]}, "run_times": {"this_property": ["r²SCAN single point with band energies (10 atoms, 288 k-points, bands at 63 k-points): 25 s on 4 vCPUs (Intel Xeon).", "r²SCAN single point with band energies, 16 runs (10 atoms, 288 k-points): from 6 s (bands at 144 k-points) to 49 s (bands at 840 k-points) on 16 vCPUs, summing to 5.6 min.", "BoltzTraP2, band interpolation and Boltzmann transport, 5 runs (10 atoms, 8 bands): from 6 s (63 irreducible k-points) to 43 s (2,189 irreducible k-points) on 4 vCPUs (AMD EPYC), summing to 77 s.", "BoltzTraP2, band interpolation and Boltzmann transport (10 atoms, 8 bands, 5,655 irreducible k-points): 3.1 min on 32 vCPUs (AMD EPYC).", "Together these used 3.3 vCPU-hours."]}}